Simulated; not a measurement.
{"formula": "Sc2Ta4C3P3", "space_group": "C2/c", "property": "orbital make-up of the electronic states", "method": {"name": "r²SCAN, with Löwdin's projections of the states", "program": "our DFT code", "known_error": "In our tests on 61 crystals, our DFT code and VASP agreed within 0.05 eV on a centre and 1 point on a share nine times in ten, but another choice of orbitals often changes a share by 10 to 60% of itself, and typically moves a centre by 0.1 eV, or by 0.3 for an early metal's d and 0.7 for a metal's p."}, "notes": ["Our DFT code projects the states on free atoms' orbitals, made orthogonal by Löwdin's method, and our own script averages over energy, so counts and shares are approximate.", "A shell's centre is the mean energy of the middle 80% of its filled states, over all its element's atoms, and its marks are the means around their 10% and 90% points. Its count includes its share of the bonds, so a formally empty shell has one too.", "Energies are from the Fermi level, and states are counted down to −17 eV. A shell may have gaps between its marks, so its centre is a mean and needn't be a level. Weight in a distant band can pull a mark far out, and the centre too.", "Densities of states are of both spins, and are converged to about 5%, except beside narrow peaks and in dips. Those at the Fermi level are averaged over about 0.1 eV, so beside a steep edge they take in its tail.", "The rest of the states lies in shells that aren't named, such as most elements' outer s, or in no orbital, as between the atoms. Most metals' empty p shells aren't projected on, so their neighbours' counts and shares take in part of that weight.", "The d shell of Sc is wide enough to take in part of the neighbours' states, so its weight in the filled states and at the Fermi level can be too high.", "These states are calculated without spin–orbit coupling, which would split Ta 5d."], "values": {"filled_shells": {"Sc 3d": {"electrons_per_atom": 2.0, "centre_eV": null, "lower_mark_eV": null, "upper_mark_eV": -0.5}, "Ta 5d": {"electrons_per_atom": 3.8, "centre_eV": null, "lower_mark_eV": null, "upper_mark_eV": -0.6}, "C 2p": {"electrons_per_atom": 3.4, "centre_eV": -3.9, "lower_mark_eV": -5.8, "upper_mark_eV": -2.2}, "P 3p": {"electrons_per_atom": 3.8, "centre_eV": -3.51, "lower_mark_eV": -5.9, "upper_mark_eV": -1.1}}, "states_at_the_fermi_level_per_eV_per_atom": 0.26, "mean_states_per_eV_per_atom_in_ranges_from_the_fermi_level": {"−1.5 to 0 eV": 0.38, "−0.3 to 0 eV": 0.32, "0 to 0.3 eV": 0.2, "0 to 1.5 eV": 0.25}, "shares_at_the_fermi_level_percent": {"Ta 5d": 55, "Sc 3d": 19, "P 3p": 13, "C 2p": 7, "the rest": 5}, "states_at_the_fermi_level_per_eV_per_atom_of_its_element": {"Sc 3d": 0.29, "Ta 5d": 0.43, "C 2p": 0.076, "P 3p": 0.13}}, "structure": {"cell": {"a": 9.938, "b": 5.746, "c": 12.138, "beta": 105.86}, "sites": [["Sc", "8f", 0.045, 0.081, 0.8932], ["Ta", "8f", 0.1163, 0.4115, 0.0998], ["Ta", "8f", 0.2193, 0.419, 0.4002], ["C", "4c", 0.25, 0.25, 0], ["C", "8f", 0.0855, 0.2564, 0.5], ["P", "4e", 0, 0.576, 0.25], ["P", "8f", 0.1705, 0.0869, 0.2507]], "relaxed_in": "r²SCAN", "starting_structure": "a calculated one from the Open Quantum Materials Database"}, "ground_state": {"method": "r²SCAN", "program": "our DFT code", "energy_above_hull_meV_per_atom": 96, "magnetic_order": "none"}, "notes_on_the_results": {"notes": ["Part of Sc 3d lies far down, among the s bands, which pull its lower mark down to −9.0 eV, and can pull its centre too, which comes out at −3.00 eV, so neither is given as a value.", "Part of Ta 5d lies far down, among the s bands, which pull its lower mark down to −9.2 eV, and can pull its centre too, which comes out at −3.67 eV, so neither is given as a value.", "Within 1.5 eV of the Fermi level the density of states, per eV and atom and averaged over about 0.1 eV, is highest (0.49) at −0.55 eV. It stays above half of that from −2.12 to +0.03 eV, which reaches beyond those 1.5 eV. Within 1.5 eV of the Fermi level it is lowest (0.14) at +0.40 eV."]}, "run_times": {"this_property": ["Our DFT code, r²SCAN single point with density of states (24 atoms, 8×8×8 k-mesh, 14×14×14 k-mesh for the density of states): 7.7 min on 16 vCPUs (AMD EPYC)."]}}